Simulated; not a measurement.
{"formula": "LaSeCl", "space_group": "Pnma", "property": "band gap under pressure", "method": {"name": "r²SCAN+rVV10, from cells of slightly less and more volume with the shape and atoms relaxed, at 0 K", "program": "dft", "known_error": "In our tests of r²SCAN on nine mostly stiff crystals without moments, the gap's dE/d ln V was on average 1.0 eV from the measured one and its dE/dP 7 meV per GPa, though a soft crystal's error per GPa can be many times that."}, "notes": ["The remaining notes are on the crystal's structure and ground state.", "The gap in r²SCAN+rVV10 is typically 20 to 30% too narrow, by our tests."], "structure": {"cell": {"a": 7.606, "b": 4.347, "c": 9.101}, "sites": [["La", "4c", 0.2416, 0.25, 0.1312], ["Se", "4c", 0.0411, 0.25, 0.8282], ["Cl", "4c", 0.1345, 0.25, 0.44]], "relaxed_in": "r²SCAN+rVV10", "starting_structure": "a calculated one from the Materials Project"}, "values": {"gap_slope_with_pressure_meV_per_GPa": -26.3, "gap_slope_with_log_volume_eV": 1.87, "least_direct_gap_slope_with_log_volume_eV": 1.87, "hydrostatic_bulk_modulus_GPa": 71.0}, "ground_state": {"method": "r²SCAN+rVV10", "program": "dft", "energy_above_hull_meV_per_atom": 0, "band_gap_eV": 1.65, "magnetic_order": "none"}, "notes_on_the_results": {"notes": ["With 2% less and more volume (steps of 0.02 in ln V), and the shape and atoms relaxed, the pressure changes by +1.49 and −1.35 GPa, which is a bulk modulus of 71.0 GPa. Each 1% of volume changes a by 0.36%, b by 0.31% and c by 0.33%.", "The r²SCAN+rVV10 gap changes by −38 meV when squeezed and by +37 meV when stretched, so dE/d ln V is 1.87 eV and dE/dP is −26.3 meV per GPa.", "The gap stays direct, so the least direct gap has nearly the same slope."]}, "run_times": {"this_property": ["r²SCAN+rVV10 relaxation in a fixed cell, 6 runs (12 atoms, 120 k-points): from 11 s (3 steps) to 30 s (4 steps) on 16 vCPUs (Intel Xeon), summing to 2.0 min.", "r²SCAN+rVV10 single point with band energies, 3 runs (12 atoms, 36 k-points, bands at 39 k-points): 9 to 15 s each on 16 vCPUs (Intel Xeon), summing to 34 s.", "Together these used 41 vCPU-minutes."]}}